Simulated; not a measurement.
{"formula": "AgZnAl14", "space_group": "Amm2", "property": "Bader charges", "method": {"name": "r²SCAN, with Bader's analysis of the density", "program": "our DFT code", "known_error": "In our tests on over 100 crystals, our DFT code's and VASP's mean charges of an element differed by 0.01 e in the median, and by about 0.3 e at most, in perchlorates, where our DFT code's match a calculation with all the electrons."}, "notes": ["Sites are numbered by element in the order of the structure's list, and are given only where an element's atoms differ by 0.05 e or more.", "A Bader charge is not an oxidation state: in a salt it's usually smaller, and in an alloy it also counts how the atoms share the space.", "Our own script averages the atoms' charges, and gives any maximum of the density on a bond between two like atoms of a non-metal or metalloid to those atoms.", "Electrons between the atoms, as in an electride, count as an atom's unless the density has a maximum there."], "values": {"mean_charges_e": {"Ag": -1.06, "Zn": -0.46, "Al": 0.11}, "charges_of_unlike_sites_e": {"Al1": -0.02, "Al2": -0.06, "Al3": 0.08, "Al4": 0.15, "Al5": 0.21, "Al6": 0.0, "Al7": 0.18}, "mean_basin_volumes_Å3": {"Ag": 21.2, "Zn": 16.8, "Al": 15.6}}, "structure": {"cell": {"a": 9.277, "b": 5.667, "c": 9.733}, "sites": [["Ag", "2a", 0, 0, 0], ["Zn", "2a", 0, 0, 0.4997], ["Al", "2b", 0.5, 0, 0.1654], ["Al", "2b", 0.5, 0, 0.6656], ["Al", "4c", 0.2497, 0, 0.3331], ["Al", "4c", 0.2505, 0, 0.8318], ["Al", "4d", 0, 0.2491, 0.2511], ["Al", "4e", 0.5, 0.2503, 0.4163], ["Al", "8f", 0.2487, 0.2479, 0.5835]], "relaxed_in": "r²SCAN", "starting_structure": "a calculated one from the Alexandria database"}, "ground_state": {"method": "r²SCAN", "program": "our DFT code", "energy_above_hull_meV_per_atom": 36, "magnetic_order": "none"}, "run_times": {"this_property": ["Our DFT code, r²SCAN single point with Bader charges (16 atoms, 864 k-points): 26 s on 16 vCPUs (AMD EPYC)."]}}